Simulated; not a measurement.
{"material": "amorphous SiO₂/largely crystalline HfO₂ with an oxide layer of 75% Sc and 25% Gd", "family": "dipole layers between amorphous silica and largely crystalline hafnia", "design": {"dopant": "Sc", "codopant": "Gd", "share": 25}, "added_cations_1e14_per_cm2": {"Gd": 1.81, "Sc": 5.44}, "method": "Learned potentials made this structure. NEP89 quenched the two films, and PET-MAD relaxed them, and then, with every mass set to 25 u, melted the middle of the stack at 5000 K, held it at 3200 K for 4.5 ps, cooled it to 1400 K in 9 ps and then to 100 K, and relaxed it. r²SCAN in VASP at 420 eV (PAW, Γ point, dipole correction) then relaxed it for up to 12 steps, towards 0.12 eV/Å. Atoms tagged 0 stayed where the potentials put them, and those tagged 2 moved as one body. A threshold shift is the vacuum step of a blank, which is the same stack with a layer of HfO₂, less this stack's. The learned potential is poor for open 4f shells, so it melted Y in place of Gd, and only the DFT relaxation tells the two apart. There Gd is trivalent, with its 4f electrons held in the core, so their levels are left out of the gap. Our DFT code has no PAW file of Eu, Gd or Yb with 4f in the core, so VASP calculated these cells. The undoped ones are our DFT code's.", "check_against_measurements": "This method missed its check: for six elements, differences between mean shifts were 0.32 V off, where 0.25 was allowed and predicting no change gives 0.44. That supports a large change's direction, and not its size. The other quantities are unchecked. Measured with Gd alone, in other stacks: about −0.35 V from a cap of unknown dose, though +0.11 V without the gate's silicon overlayer (Caraveo-Frescas et al., Applied Physics Letters, 2012). Measured with Sc alone, in other stacks: −0.05 V for a whole film of its oxide, with fixed charge taken out (Adachi et al., ECS Transactions 11(4), 157, 2007).", "limits": "There is no silicon channel, gate metal or fixed charge, and the layer was put at the interface by hand. The potentials have no explicit long-range electrostatics. PET-MAD's energies favour large dipoles more than r²SCAN's do, so it probably exaggerates differences between layers. The slab's free faces can set its gap. The melt's height is fixed by an assumed volume for each oxide, which the added thickness mostly repeats.", "note": "This is one small glass. Its step scatters from glass to glass by 0.6 to 1.2 V, depending on the layer, so only the mean of many is a prediction. A state's shares are of its weight inside VASP's PAW spheres, and another division would give other shares.", "zero_of_the_shifts": "The blank only adds HfO₂ to HfO₂, which should shift nothing, yet its vacuum step lies 0.26 ± 0.05 V from that of the stack with no layer, for an unknown cause. So the zero of these shifts is unsure by about that much, and those from the blank were mostly more negative than the measured ones.", "threshold_shift_of_all_cells_V": {"mean": -0.302, "standard_error": 0.073, "cells": 128, "mean_from_the_stack_with_no_layer": -0.037}, "r2SCAN": {"vacuum_step_hafnia_less_silica_eV": -0.51, "slab_gap_eV": 4.164, "highest_filled_state_shares": {"O": 0.95, "Si": 0.0, "Hf": 0.05, "Sc": 0.0, "Gd": 0.0}, "lowest_empty_state_shares": {"O": 0.11, "Si": 0.04, "Hf": 0.13, "Sc": 0.68, "Gd": 0.04}, "threshold_shift_V": -0.756, "largest_force_left_eV_per_angstrom": 0.145, "dopants": {"Gd": {"effective_coordination_number": 5.89, "oxygen_bond_angstrom": 2.312, "share_of_its_oxygens_on_Si": 0.62, "share_of_its_oxygens_on_Hf": 0.46}, "Sc": {"effective_coordination_number": 4.55, "oxygen_bond_angstrom": 2.05, "share_of_its_oxygens_on_Si": 0.59, "share_of_its_oxygens_on_Hf": 0.41}}, "Si_O_Si_bridges": 37, "oxygens_on_one_Si": 22, "O_O_bonds": 0}, "structure_from_the_learned_potentials": {"cell_angstrom": [10.5, 10.5, 29.0], "elements": "O O Si O O O O O O Si Si O Si Si Si O O O Si O O O Si O O O Si Si O O Si O O O Si O Si O O Si O O O O O Si O Si O Si Si O O Si Si Si O O O O O Si O O O O Si Si O O O O Hf O O Hf Hf O O Hf O O O Hf O O O O O O O O O Hf O O O Hf Hf O O Hf O Hf O O Hf O Hf O Hf O O O Hf O Hf Hf O O O O O Hf Hf O Hf Hf Hf Hf O O O O O O Hf O O O O Hf O O Sc Sc O O O O O O Sc O Sc O O O Gd O Gd O Sc Sc", "tags": "01111011100000101111101111100001011011100010001001100011011011101101010121122121111122211211222211222111122221212111122222112112111111221122222211111111111111111111", "positions_angstrom": [[4.499, 5.243, 8.171], [1.954, 2.671, 9.861], [9.806, 3.287, 13.828], [8.289, 3.286, 14.387], [1.224, 9.145, 12.893], [5.368, 9.921, 8.001], [10.032, 2.716, 12.265], [8.459, 6.39, 11.238], [2.276, 3.756, 15.647], [0.792, 3.009, 8.821], [7.914, 2.068, 6.547], [8.447, 5.785, 8.68], [2.76, 0.124, 5.807], [0.438, 2.083, 6.036], [7.871, 5.346, 10.182], [2.792, 8.955, 5.393], [2.916, 0.704, 12.89], [0.326, 0.412, 11.251], [1.338, 2.524, 16.006], [8.931, 7.189, 13.882], [8.687, 0.906, 16.186], [0.823, 3.657, 5.652], [4.606, 8.818, 10.915], [5.871, 1.2, 9.959], [6.141, 9.508, 11.305], [8.077, 3.86, 10.841], [3.354, 4.701, 12.205], [3.788, 9.513, 8.194], [1.086, 4.467, 8.102], [6.609, 2.054, 5.542], [2.963, 7.455, 6.224], [4.834, 7.372, 10.203], [4.731, 3.863, 5.917], [5.837, 1.363, 12.58], [4.797, 5.786, 9.704], [4.02, 1.155, 5.388], [5.424, 5.493, 14.272], [5.021, 1.727, 15.294], [5.565, 9.573, 16.562], [8.201, 5.135, 7.223], [9.337, 1.757, 5.794], [6.716, 5.608, 6.654], [8.096, 1.189, 11.186], [8.079, 3.522, 7.251], [2.84, 0.066, 7.426], [6.01, 0.874, 8.416], [6.275, 5.311, 10.039], [5.057, 2.26, 6.074], [9.622, 5.495, 6.453], [8.996, 2.549, 10.959], [6.536, 0.691, 11.328], [3.342, 8.028, 7.701], [1.396, 0.926, 5.346], [5.08, 5.308, 6.642], [9.103, 10.221, 15.11], [6.914, 8.723, 16.398], [7.493, 1.018, 7.737], [2.808, 3.199, 12.426], [4.708, 4.427, 13.191], [1.676, 6.366, 6.241], [3.736, 5.064, 10.687], [2.76, 9.621, 13.278], [9.902, 2.721, 9.639], [4.261, 6.503, 5.843], [3.678, 9.627, 9.841], [4.276, 6.192, 15.113], [0.707, 5.04, 6.59], [10.306, 9.904, 12.353], [0.707, 1.94, 7.618], [3.809, 8.764, 12.332], [5.08, 1.998, 7.687], [9.445, 0.125, 13.566], [9.144, 4.72, 22.115], [7.05, 4.055, 17.791], [7.209, 6.481, 18.719], [3.892, 2.133, 23.22], [7.392, 2.134, 23.222], [3.932, 1.306, 18.12], [5.641, 6.082, 23.595], [1.402, 8.366, 16.228], [2.142, 9.901, 19.992], [5.667, 3.728, 20.115], [0.125, 7.649, 17.765], [7.453, 8.189, 19.728], [0.388, 8.856, 21.839], [9.145, 3.278, 23.644], [3.892, 8.855, 21.836], [6.639, 7.161, 16.223], [2.131, 1.098, 16.145], [3.896, 6.134, 21.636], [2.325, 6.615, 16.783], [7.077, 1.548, 18.258], [7.386, 8.854, 21.837], [9.136, 9.968, 22.122], [7.39, 6.136, 21.636], [9.137, 0.834, 23.594], [2.3, 4.46, 20.04], [0.375, 8.608, 19.538], [5.64, 9.972, 22.125], [7.396, 3.605, 21.828], [2.141, 3.275, 23.638], [1.936, 0.791, 18.362], [9.318, 7.358, 19.917], [5.821, 5.693, 17.429], [9.08, 4.506, 19.868], [0.392, 6.136, 21.635], [5.644, 4.722, 22.113], [5.64, 0.837, 23.601], [0.389, 7.379, 23.225], [8.928, 9.775, 19.986], [3.89, 7.38, 23.225], [0.227, 10.213, 18.227], [9.136, 8.524, 23.649], [5.654, 9.213, 19.975], [0.447, 3.401, 19.48], [10.38, 9.466, 15.656], [9.384, 6.02, 18.289], [0.39, 2.132, 23.219], [2.14, 6.08, 23.591], [3.894, 3.604, 21.826], [2.14, 0.833, 23.592], [0.388, 0.885, 21.635], [1.128, 7.184, 14.696], [7.462, 3.124, 19.507], [7.386, 7.379, 23.226], [0.648, 5.038, 18.326], [2.661, 5.813, 18.535], [2.14, 9.967, 22.12], [8.78, 0.454, 18.276], [3.781, 8.664, 19.377], [4.14, 4.491, 18.029], [9.345, 2.045, 19.394], [1.981, 2.095, 19.806], [2.142, 7.439, 19.673], [3.898, 0.885, 21.637], [2.14, 8.523, 23.647], [4.06, 0.268, 16.321], [4.482, 7.013, 18.49], [7.387, 0.885, 21.638], [0.392, 3.605, 21.824], [5.637, 8.526, 23.654], [2.144, 4.719, 22.113], [9.14, 6.082, 23.593], [5.643, 3.28, 23.64], [8.275, 5.529, 14.725], [3.881, 3.039, 19.553], [8.974, 5.515, 16.488], [2.89, 9.39, 17.591], [0.26, 2.39, 14.787], [6.5, 6.337, 13.436], [9.47, 8.654, 11.82], [6.244, 4.643, 15.427], [7.723, 7.732, 12.503], [10.174, 4.857, 13.769], [1.59, 1.845, 11.55], [3.019, 9.417, 14.875], [2.347, 5.758, 12.845], [0.743, 2.483, 17.553], [6.995, 2.553, 16.107], [7.754, 9.066, 17.807], [0.239, 6.831, 12.791], [7.725, 9.311, 15.094], [4.331, 2.168, 13.446], [2.371, 5.634, 15.031]]}, "structure_after_r2SCAN": {"cell_angstrom": [10.5, 10.5, 29.0], "elements": "O O Si O O O O O O Si Si O Si Si Si O O O Si O O O Si O O O Si Si O O Si O O O Si O Si O O Si O O O O O Si O Si O Si Si O O Si Si Si O O O O O Si O O O O Si Si O O O O Hf O O Hf Hf O O Hf O O O Hf O O O O O O O O O Hf O O O Hf Hf O O Hf O Hf O O Hf O Hf O Hf O O O Hf O Hf Hf O O O O O Hf Hf O Hf Hf Hf Hf O O O O O O Hf O O O O Hf O O Sc Sc O O O O O O Sc O Sc O O O Gd O Gd O Sc Sc", "tags": "01111011100000101111101111100001011011100010001001100011011011101101010121122121111122211211222211222111122221212111122222112112111111221122222211111111111111111111", "positions_angstrom": [[4.499, 5.243, 8.171], [1.966, 2.683, 9.844], [9.811, 3.343, 13.796], [8.296, 3.338, 14.361], [1.21, 9.196, 12.792], [5.368, 9.921, 8.001], [9.998, 2.76, 12.236], [8.57, 6.32, 11.252], [2.386, 3.751, 15.482], [0.792, 3.009, 8.821], [7.914, 2.068, 6.547], [8.447, 5.785, 8.68], [2.76, 0.124, 5.807], [0.438, 2.083, 6.036], [7.894, 5.34, 10.186], [2.792, 8.955, 5.393], [2.917, 0.728, 12.838], [0.275, 0.468, 11.161], [1.415, 2.559, 15.897], [8.935, 7.238, 13.829], [8.72, 0.932, 16.107], [0.823, 3.657, 5.652], [4.587, 8.832, 10.895], [5.851, 1.208, 9.953], [6.124, 9.51, 11.265], [8.01, 3.814, 10.765], [3.347, 4.711, 12.149], [3.788, 9.513, 8.194], [1.086, 4.467, 8.102], [6.609, 2.054, 5.542], [2.963, 7.455, 6.224], [4.78, 7.395, 10.165], [4.731, 3.863, 5.917], [5.835, 1.354, 12.573], [4.808, 5.808, 9.69], [4.02, 1.155, 5.388], [5.41, 5.55, 14.182], [5.005, 1.741, 15.235], [5.622, 9.626, 16.477], [8.201, 5.135, 7.223], [9.337, 1.757, 5.794], [6.716, 5.608, 6.654], [8.088, 1.175, 11.153], [8.079, 3.522, 7.251], [2.84, 0.066, 7.426], [6.01, 0.874, 8.416], [6.301, 5.431, 10.057], [5.057, 2.26, 6.074], [9.622, 5.495, 6.453], [8.98, 2.539, 10.933], [6.526, 0.691, 11.316], [3.342, 8.028, 7.701], [1.396, 0.926, 5.346], [5.08, 5.308, 6.642], [9.138, 10.243, 15.036], [6.959, 8.756, 16.318], [7.493, 1.018, 7.737], [2.793, 3.22, 12.388], [4.711, 4.447, 13.121], [1.676, 6.366, 6.241], [3.762, 5.039, 10.637], [2.741, 9.647, 13.22], [9.901, 2.741, 9.625], [4.261, 6.503, 5.843], [3.656, 9.653, 9.83], [4.231, 6.336, 14.872], [0.707, 5.04, 6.59], [10.283, 9.942, 12.264], [0.707, 1.94, 7.618], [3.795, 8.774, 12.304], [5.08, 1.998, 7.687], [9.462, 0.169, 13.495], [9.225, 4.792, 21.976], [7.119, 4.088, 17.71], [7.285, 6.536, 18.641], [3.973, 2.205, 23.082], [7.473, 2.206, 23.084], [3.985, 1.32, 18.024], [5.722, 6.154, 23.457], [1.446, 8.395, 16.136], [2.222, 9.964, 19.876], [5.752, 3.821, 19.993], [0.197, 7.702, 17.685], [7.53, 8.247, 19.632], [0.469, 8.928, 21.7], [9.226, 3.35, 23.506], [3.973, 8.928, 21.698], [6.659, 7.192, 16.145], [2.18, 1.122, 16.05], [3.977, 6.206, 21.498], [2.369, 6.655, 16.681], [7.138, 1.573, 18.228], [7.467, 8.926, 21.699], [9.218, 10.04, 21.984], [7.471, 6.208, 21.498], [9.218, 0.906, 23.456], [2.378, 4.524, 19.915], [0.453, 8.668, 19.435], [5.721, 10.044, 21.987], [7.478, 3.677, 21.69], [2.222, 3.347, 23.5], [1.989, 0.847, 18.264], [9.389, 7.433, 19.822], [5.906, 5.732, 17.396], [9.158, 4.562, 19.76], [0.473, 6.208, 21.497], [5.726, 4.794, 21.975], [5.722, 0.909, 23.463], [0.47, 7.451, 23.087], [8.992, 9.838, 19.87], [3.972, 7.452, 23.086], [0.294, 10.266, 18.138], [9.217, 8.596, 23.511], [5.731, 9.259, 19.857], [0.522, 3.463, 19.363], [10.423, 9.503, 15.581], [9.47, 6.092, 18.222], [0.471, 2.204, 23.08], [2.221, 6.152, 23.453], [3.975, 3.676, 21.688], [2.221, 0.905, 23.454], [0.469, 0.957, 21.497], [1.139, 7.246, 14.596], [7.544, 3.172, 19.42], [7.468, 7.452, 23.088], [0.72, 5.102, 18.23], [2.737, 5.881, 18.434], [2.221, 10.039, 21.982], [8.853, 0.509, 18.183], [3.854, 8.721, 19.272], [4.206, 4.551, 17.918], [9.43, 2.121, 19.241], [2.041, 2.16, 19.694], [2.216, 7.509, 19.55], [3.979, 0.957, 21.499], [2.221, 8.595, 23.509], [4.084, 0.266, 16.241], [4.549, 7.067, 18.393], [7.469, 0.958, 21.5], [0.473, 3.677, 21.686], [5.718, 8.598, 23.516], [2.225, 4.791, 21.975], [9.222, 6.154, 23.455], [5.724, 3.352, 23.501], [8.267, 5.59, 14.702], [3.951, 3.088, 19.448], [9.013, 5.583, 16.442], [2.936, 9.429, 17.495], [0.29, 2.435, 14.72], [6.522, 6.346, 13.341], [9.434, 8.702, 11.73], [6.201, 4.721, 15.375], [7.729, 7.74, 12.44], [10.198, 4.904, 13.751], [1.582, 1.86, 11.536], [3.016, 9.439, 14.809], [2.325, 5.776, 12.734], [0.837, 2.562, 17.447], [6.975, 2.563, 16.06], [7.827, 9.1, 17.706], [0.227, 6.852, 12.661], [7.761, 9.335, 15.004], [4.316, 2.222, 13.422], [2.36, 5.681, 14.922]]}, "run_times": ["melt and quench of 2 cells with the learned potential PET-MAD, 64 runs (164 atoms): 2,049 to 6,253 s each on 4 vCPUs (AMD EPYC, Intel Xeon).", "r²SCAN relaxation in VASP, 128 runs (164 atoms): 1,185 to 4,456 s each on 16 vCPUs (AMD EPYC, Intel Xeon).", "HSE06 single point in VASP, 4 runs (164 atoms): 1,251 to 1,996 s each on 16 vCPUs (AMD EPYC, Intel Xeon)."]}